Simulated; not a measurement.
{"formula": "RbI", "space_group": "Fm-3m", "property": "relaxed structure and ground state", "method": {"name": "BLYP", "program": "dft", "in_general": "The crystal is relaxed with density functional theory in a plane-wave PAW code, using BLYP, a GGA functional, with spin. DFT starts from a learned potential's guess (PET-MAD or PET-OMat) where that lies near the starting structure, and from the starting structure too where the guess goes far. A few collinear magnetic orders are tried wherever a moment survives, and the relaxation keeps the starting symmetry unless such an order lowers it. All this is at 0 K, for perfectly ordered crystals, without zero-point energy, spin–orbit coupling, a Hubbard U or long-range dispersion forces.", "caveats": ["Spin–orbit coupling, which is left out, may narrow this gap. In our tests on 207 iodides, pooled over methods from PBE and r²SCAN to hybrids and G₀W₀, it took 0.2 eV off the gap in the median, and up to 0.5."]}, "structure": {"cell": {"a": 7.66}, "sites": [["Rb", "4a", 0, 0, 0], ["I", "4b", 0.5, 0.5, 0.5]], "relaxed_in": "BLYP", "starting_structure": "a measured one from the Crystallography Open Database", "before_relaxation": {"space_group": "Fm-3m", "cell": {"a": 7.329}, "sites": [["Rb", "4a", 0, 0, 0], ["I", "4b", 0.5, 0.5, 0.5]]}}, "values": {"volume_Å3_per_atom": 56.17, "density_g_per_cm3": 3.14, "formation_energy_eV_per_atom": -1.603, "band_gap_eV": 3.63, "least_direct_gap_eV": 3.63, "magnetic_order": "none"}, "measured": ["Measured at an unlisted temperature: a = 7.342 Å (Wyckoff, Crystal Structures, volume 1, 1963; COD 9008710). The relaxed volume is 13.6% larger.", "The calculation began from the structure of COD 9009738 (the Crystallography Open Database).", "That cell is probably in kX units, and so 0.2% too short, which makes its volume 0.6% too small."], "notes_on_the_results": {"notes": ["Relaxed RbI: space group Fm-3m, 2 atoms in the primitive cell, 56.17 Å³ per atom, 3.14 g/cm³", "Neighbours: Rb has 6 I at 3.83 Å [RbI₆ octahedron]. I has 6 Rb at 3.83 Å.", "Formation energy: −1.603 eV per atom, from bcc Rb (space group Im-3m) and solid I₂ (space group Cmce).", "Magnetism: no moments survive from a start with parallel spins.", "Band gap (BLYP): 3.63 eV, direct, at Γ. Spin–orbit coupling, which is left out, may narrow this gap. In our tests on 207 iodides, pooled over methods from PBE and r²SCAN to hybrids and G₀W₀, it took 0.2 eV off the gap in the median, and up to 0.5."]}, "run_times": {"this_calculation": ["BLYP single point (2 atoms, 5×5×5 k-mesh, spin-polarised): 4 s on 4 vCPUs (Intel Xeon).", "BLYP relaxation, 2 runs (2 atoms): 6 s (7×7×7 k-mesh, 2 steps) and 20 s (5×5×5 k-mesh, 8 steps) on 4 vCPUs (Intel Xeon).", "BLYP single point with band energies, 2 runs (2 atoms, 5×5×5 k-mesh): 1 s (bands at 2 k-points) and 6 s (bands at 29 k-points) on 4 vCPUs (Intel Xeon).", "Together these used 2.5 vCPU-minutes."]}}